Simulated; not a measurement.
{"formula": "CsPbNpO6", "space_group": "Imma", "property": "relaxed structure and formation energy", "method": {"name": "r²SCAN", "program": "dft", "known_error": "On compounds of Pa to Cm in our tests, with or without rVV10, it missed over 50 measured formation enthalpies by 0.07 to 0.08 eV per atom and 147 volumes by 2.2% on average."}, "notes": ["A learned potential took the relaxation's first steps, and DFT finished it. No distortion of lower symmetry was looked for, except any that an order of spins or orbitals brings, so the crystal may be unstable against one.", "The values with spin–orbit coupling rest on a further run, with no atom moved. All the others leave it out. With Pa to Cm we haven't tested the coupling's effect on the formation energy against measurement, and it can differ much between functionals and between programs.", "The hull is built from a list of measured and predicted phases of these elements, in the same method. Most of those were relaxed by a learned potential and then loosely by DFT, which in a few left the potential's cell as it was.", "In our tests the cohesive energies of Th to Cm missed by up to 1 eV per atom.", "Without spin–orbit coupling, which lowers free atoms of Tl, Pb, Bi and Po, the cohesive energy is too high.", "A label such as O1 counts that element's sites, in the structure's order.", "The formation energy is relative to bcc Cs, fcc Pb, α-Np and O₂ molecules.", "Our list of phases has no other structure of this formula, so none was compared.", "Neptunium has no stable isotope, so this crystal is radioactive.", "Its two gaps alone don't show whether spin–orbit coupling has inverted the bands.", "Where empty 5f levels set the gap, that in r²SCAN can be far narrower than a hybrid functional's, and we haven't tested it against measurement.", "With spin–orbit coupling a gap in r²SCAN is usually too narrow, unless the bands are inverted, so it needn't be nearer the real one than the gap without."], "values": {"formation_energy_eV_per_atom": -2.008, "energy_above_hull_meV_per_atom": 72, "cohesive_energy_eV_per_atom": 4.78, "band_gap_eV": 1.24, "gap_is_direct": true, "least_direct_gap_eV": 1.24, "density_g_per_cm3": 6.67, "volume_Å3_per_atom": 18.61, "magnetic_order": "none", "formation_energy_with_spin_orbit_eV_per_atom": -2.023, "band_gap_with_spin_orbit_eV": 0.85, "least_direct_gap_with_spin_orbit_eV": 0.9, "dimensions_of_bonding": 3, "is_polar": false, "nearest_neighbours_Å": {"Np–O": 1.95, "Pb–O": 2.08, "Cs–O": 3.13}, "neighbours": {"Cs": "12 O at 3.13 to 3.84 Å [6 more O at 4.08 to 4.09 Å]", "Pb": "6 O (2 at 2.08 and 4 at 2.22 Å) [PbO₆ octahedron, angles 85 to 95°]", "Np": "6 O (4 at 1.95 and 2 at 2.10 Å) [NpO₆ octahedron]", "O1": "2 Pb at 2.08 Å (128° apart) and 1 Cs at 3.13 Å", "O2": "2 Np at 2.10 Å (147° apart) and 3 Cs (1 at 3.70 and 2 at 3.79 Å)", "O3": "1 Np at 1.95 Å, 1 Pb at 2.22 Å and 1 Cs at 3.38 Å"}, "shortest_distances_of_other_pairs_Å": {"Pb–Pb": 3.74, "Pb–Np": 3.91}, "lowest_mixture_of_other_formulas": [{"formula": "CsNpO4", "space_group": "P2_1/c", "share_of_atoms": 0.667, "formation_energy_eV_per_atom": -2.639, "structure_is_by_analogy": true}, {"formula": "PbO2", "space_group": "P4_2/mnm", "share_of_atoms": 0.333, "formation_energy_eV_per_atom": -0.964, "structure_is_from": "the Materials Project"}], "energy_above_that_mixture_meV_per_atom": 72}, "structure": {"cell": {"a": 7.471, "b": 8.057, "c": 11.13}, "sites": [["Cs", "4e", 0, 0.25, 0.6129], ["Pb", "4c", 0.25, 0.25, 0.25], ["Np", "4a", 0, 0, 0], ["O", "4e", 0, 0.25, 0.3315], ["O", "4e", 0, 0.25, 0.9455], ["O", "16j", 0.185, 0.0512, 0.1184]], "relaxed_in": "r²SCAN", "before_relaxation": {"source": "a calculated one from the Alexandria database", "space_group": "Imma", "cell": {"a": 7.593, "b": 8.114, "c": 11.318}, "sites": [["Cs", "4e", 0, 0.25, 0.6107], ["Pb", "4c", 0.25, 0.25, 0.25], ["Np", "4a", 0, 0, 0], ["O", "4e", 0, 0.25, 0.3328], ["O", "4e", 0, 0.25, 0.9481], ["O", "16j", 0.1839, 0.0506, 0.1178]]}}, "notes_on_the_results": {"notes": ["Through its 6 O, Pb shares corners with 2 Pb (Pb–O–Pb 128°) and 4 Np. Through its 6 O, Np shares corners with 4 Pb and 2 Np (Np–O–Np 147°). That count leaves out Cs.", "No moments survive from a start with parallel spins.", "The band gap is direct, at the zone-boundary point k = (0, 0, 1). The conduction bands are as low at Γ, to within 0.01 eV. Here k is in the reciprocal axes of the conventional cell."]}, "run_times": {"relaxation_and_ground_state": ["The learned potential PET-OMat, first guess at the structure, which DFT may not use (18 atoms): 8 s on 4 vCPUs (Intel Xeon).", "r²SCAN single point, 3 runs (18 atoms): from 18 s (3×3×3 k-mesh) to 73 s (3×3×3 k-mesh, spin-polarised) on 4 vCPUs (Intel Xeon), summing to 2.5 min.", "r²SCAN single point (18 atoms, 3×3×3 k-mesh, spin-polarised): 45 s on 16 vCPUs (Intel Xeon).", "r²SCAN relaxation (18 atoms, 3×3×3 k-mesh, 5 steps): 95 s on 4 vCPUs (Intel Xeon).", "r²SCAN single point with band energies (18 atoms, 3×3×3 k-mesh, bands at 55 k-points): 17 s on 16 vCPUs (Intel Xeon).", "r²SCAN single point with band energies (18 atoms, 3×3×3 k-mesh, bands at 8 k-points): 22 s on 4 vCPUs (Intel Xeon).", "r²SCAN+SOC single point with band energies, 2 runs (18 atoms, 3×3×3 k-mesh): 26 s (bands at 8 k-points) and 3.2 min (with a search for the band edges over many further k-points) on 16 vCPUs (AMD EPYC).", "Together these used 94 vCPU-minutes."]}}